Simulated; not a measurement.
{"formula": "KMnIn2Cl5", "space_group": "Cmc2_1", "property": "Bader charges", "method": {"name": "r²SCAN+U+rVV10 (U = 1.7 eV on Mn), with Bader's analysis of the density", "program": "our DFT code", "known_error": "In our tests on over 100 crystals, our DFT code's and VASP's mean charges of an element differed by 0.01 e in the median, and by about 0.3 e at most, in perchlorates, where our DFT code's match a calculation with all the electrons."}, "notes": ["A Bader charge is not an oxidation state: in a salt it's usually smaller, and in an alloy it also counts how the atoms share the space.", "Our own script averages the atoms' charges, and gives any maximum of the density on a bond between two like atoms of a non-metal or metalloid to those atoms.", "The remaining notes are on the crystal's structure and ground state.", "In our tests on five chlorides and bromides, the gap in r²SCAN with a U was up to 1.5 eV too narrow.", "r²SCAN+U+rVV10 can choose the wrong magnetic order, or give one to a crystal that really has none."], "caution": "The crystal's structure or ground state is in some doubt; see the notes after the results.", "structure": {"cell": {"a": 4.228, "b": 17.925, "c": 13.196}, "sites": [["K", "4a", 0, 0.2214, 0], ["Mn", "4a", 0, 0.4785, 0.4404], ["In", "4a", 0, 0.1005, 0.686], ["In", "4a", 0, 0.1548, 0.2993], ["Cl", "4a", 0, 0.0482, 1.0319], ["Cl", "4a", 0, 0.2748, 0.6682], ["Cl", "4a", 0, 0.3913, 1.0115], ["Cl", "4a", 0, 0.3497, 0.3655], ["Cl", "4a", 0, 0.4698, 0.7699]], "relaxed_in": "r²SCAN+U+rVV10 (U = 1.7 eV on Mn)", "starting_structure": "a calculated one from the Alexandria database"}, "values": {"mean_charges_e": {"K": 0.84, "Mn": 1.43, "In": 0.79, "Cl": -0.77}, "mean_basin_volumes_Å3": {"K": 20.4, "Mn": 12.9, "In": 29.9, "Cl": 31.4}}, "ground_state": {"method": "r²SCAN+U+rVV10", "program": "our DFT code", "energy_above_hull_meV_per_atom": 65, "magnetic_order": "antiferromagnetic"}, "notes_on_the_results": {"notes": ["The remaining notes are on the crystal's structure and ground state.", "The crystal's relaxation moved far from the starting structure."]}, "run_times": {"this_property": ["Our DFT code, r²SCAN+U+rVV10 single point with Bader charges (36 atoms, 48 k-points, spin-polarised): 2.9 min on 16 vCPUs (Intel Xeon)."]}}